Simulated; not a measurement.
{"formula": "CaMgPt2Al", "space_group": "I-4m2", "property": "optical response and colour of a metal", "method": {"name": "r²SCAN", "program": "dft", "known_error": "In our tests on 21 metals, its reflectance near 633 nm missed the measured one by 4 percentage points in the median, but by 19 to 28 in copper, TiN and AuAl₂, and in an earlier test by 38 in VN."}, "notes": ["The spectrum is that of independent particles, without local fields or spin–orbit coupling. The free electrons' damping isn't calculated, but taken as 0.1 eV. The transitions between bands are smeared by 0.1 eV, and their lifetimes, which would smooth peaks and dips, are left out.", "A reflectance is a flat surface's at normal incidence, and the colour is that of its mirror reflection in daylight. They and ε are means over polarisations. The film is free-standing and has that mean ε, and the sunlight is AM1.5G. The sphere is far smaller than the wavelength, and a value for a range is a mean over photon energy.", "The lowest plasmon is taken as the first energy at which ε₁ rises through zero with an ε₂ under 2, or under 5 if that zero is sharp. The strongest peak of energy loss can lie far higher. Over 8 eV ε₁ often grazes zero, so the plasmon can be many eV wide, and another zero could have counted. Its energy hasn't been tested against measurement."], "values": {"unscreened_plasma_energy_of_free_electrons_eV": 5.64, "least_unscreened_plasma_energy_over_polarisations_eV": 5.37, "polarisation_of_plasmon_and_onset": "along c", "lowest_plasmon_eV": 9.93, "interband_onset_eV": null, "reflectance_percent": {"450 nm": 47, "550 nm": 59, "633 nm": 59, "650 nm": 62}, "permittivity_at_633_nm": {"ε1": -6.8, "ε2": 11}, "interband_ε2": {"0.5 eV": 37, "0.75 eV": 34, "1 eV": 26, "1.25 eV": 26, "1.5 eV": 17, "2 eV": 12, "3 eV": 9.0, "5 eV": 4.3}, "plasmonic_quality_−ε1/ε2_at_633_nm": 0.59, "colour_CIELAB": {"L*": 80, "a*": 1, "b*": 10, "C*": 10}, "sunlight_absorbed_by_an_opaque_piece_percent": 35, "daylight_through_a_10_nm_film_percent": 38, "width_of_hyperbolic_range_eV": 0.0, "absorption_of_a_small_sphere_in_water_um2_per_um3": {"400 to 700 nm": 25, "700 to 1350 nm": 5.9}, "mean_interband_ε2_from_800_to_2500_nm": 28}, "structure": {"cell": {"a": 4.105, "c": 11.54}, "sites": [["Ca", "2a", 0, 0, 0], ["Mg", "2c", 0, 0.5, 0.25], ["Pt", "4e", 0, 0, 0.385], ["Al", "2d", 0, 0.5, 0.75]], "relaxed_in": "r²SCAN", "starting_structure": "a calculated one from the Alexandria database"}, "ground_state": {"method": "r²SCAN", "program": "dft", "energy_above_hull_meV_per_atom": 35, "magnetic_order": "none"}, "notes_on_the_results": {"notes": ["The free electrons' plasma energy is 5.64 eV (5.4 across c and 6.1 along c). The plasmon is given for light polarised along c, where the crystal conducts best. That polarisation's ε₁ first rises through zero at 7.17 eV, but with an ε₂ of 2.1 that is too damped to count as a plasmon. With such a loss a zero counts only if its width is under a fifth of its energy, and this one's width is 6.57 eV. The lowest zero that is sharp, or has little loss, is the plasmon at 9.93 eV.", "For light polarised along c, the ε₂ of the transitions between bands is already over 1 at 0.3 eV, the lowest energy that is looked at, so no onset is given. A clear window, in which it stays under 1 just above the plasmon, is looked for only where the plasmon lies under 5 eV.", "At 633 nm, by axis, ε is −3.3 + 12i across c and −14 + 10i along c. Depending on the polarisation, it reflects 52% across c and 75% along c, a contrast of 23 points.", "The absorption of a small sphere of it in water has no strong, clear peak between 0.5 and 5 eV, but rises to 104 μm² per μm³ by 5 eV. The sphere's plasmon needs ε₁ near −3.5 and a small ε₂.", "From 7.18 eV to 8 eV, the highest that is looked at, ε₁ is negative for one polarisation and positive for another. But to count as hyperbolic it has to be larger in size than ε₂ in both, and no such range is 0.05 eV wide. Within that stretch it comes nearest at 7.96 eV, where ε is −0.45 + 2.4i across c and 0.56 + 2.4i along c."]}, "run_times": {"this_property": ["r²SCAN single point with independent-particle optics (5 atoms, 800 k-points, 400-point k-mesh for the optics, 76 bands, k·p interpolation between the k-points): 40 s on 4 vCPUs (AMD EPYC)."]}}